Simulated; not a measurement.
{"formula": "Zr5Mo", "space_group": "P4/mmm", "property": "electric field gradients and quadrupole couplings", "method": {"name": "r²SCAN", "program": "dft", "known_error": "In our tests on 74 crystals, 83 quadrupole couplings of various elements lay typically 10% from the measured ones, and within 25% four times in five, though small ones can be far off."}, "notes": ["The gradients are for atoms at rest. Vzz is the tensor's principal value of largest size. A coupling is the size of eQVzz/h, for the isotope's tabulated quadrupole moment Q (Stone, IAEA, INDC(NDS)-0833, 2021). A site's number counts its element's sites in the structure's order."], "caution": "Some of these results are doubtful; see the notes after them.", "structure": {"cell": {"a": 3.35, "c": 11.647}, "sites": [["Zr", "1a", 0, 0, 0], ["Zr", "2g", 0, 0, 0.3637], ["Zr", "2h", 0.5, 0.5, 0.1811], ["Mo", "1d", 0.5, 0.5, 0.5]], "relaxed_in": "r²SCAN", "starting_structure": "a calculated one from the Alexandria database"}, "values": {"sites": {"Zr1": {"Vzz_1e21_V_per_m2": 1.45, "asymmetry": 0.0, "isotope": "91Zr", "quadrupole_coupling_size_MHz": 6.19, "highest_NQR_line_MHz": 1.86}, "Zr2": {"Vzz_1e21_V_per_m2": 2.06, "asymmetry": 0.0, "isotope": "91Zr", "quadrupole_coupling_size_MHz": 8.78, "highest_NQR_line_MHz": 2.63}, "Zr3": {"Vzz_1e21_V_per_m2": 0.58, "asymmetry": 0.0, "isotope": "91Zr", "quadrupole_coupling_size_MHz": 2.48, "highest_NQR_line_MHz": 0.743}, "Mo": {"Vzz_1e21_V_per_m2": 4.87, "asymmetry": 0.0, "Vzz_axis": "along c", "isotope": "95Mo", "quadrupole_coupling_size_MHz": 2.59, "highest_NQR_line_MHz": 0.778}}}, "ground_state": {"method": "r²SCAN", "program": "dft", "energy_above_hull_meV_per_atom": 96, "magnetic_order": "none"}, "notes_on_the_results": {"notes": ["By Löwdin's projections, Mo's d orbitals hold 5.51 electrons, and dxy + dx²−y² − (dxz + dyz)/2 − dz² is 0.00, with z along the axis of Vzz. These counts move charge from anions to cations, so they compare only between sites with like neighbours, and to about 0.03 electron. A positive imbalance makes Vzz more positive, but uneven p orbitals, which aren't counted, often outweigh it.", "At Zr1, Zr2 and Zr3, a coarser mesh of k-points may change the gradient by up to a quarter, or by 0.04 × 10²¹ V/m² where it is small.", "The remaining notes are on the crystal's structure and ground state.", "Another structure of this formula, one from Alexandria in space group C2/m, lies 37 meV per atom below the crystal."]}, "run_times": {"this_property": ["r²SCAN single point with electric field gradients (6 atoms, 2,890 k-points): 6 s on 16 vCPUs (AMD EPYC).", "r²SCAN single point with electric field gradients (6 atoms, 1,452 k-points): 31 s on 4 vCPUs (Intel Xeon).", "r²SCAN single point (6 atoms, 726 k-points): 24 s on 4 vCPUs (Intel Xeon).", "Together these used 5.3 vCPU-minutes."]}}